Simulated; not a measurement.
{"formula": "Ba2CaIrO6", "space_group": "Fm-3m", "property": "magnetic ordering temperature, exchange couplings and magnons", "method": {"name": "r²SCAN linear response, with a classical Monte Carlo", "program": "The DFT code and UppASD 6.0.2"}, "notes": ["These values belong to the calculated collinear order, which may well not be the real one, and another order would have others.", "The spins are turned slightly, with all the electrons free to relax, and the energy is mapped on E = −Σ J e·e over pairs of unit vectors, so a positive J favours parallel spins.", "The model leaves out anisotropy, which can hold a collinear order against a small gain.", "The Curie–Weiss temperature is much rougher than an ordering temperature, and can have the wrong sign where couplings compete.", "A coupling's neighbours are the number of such pairs that an atom of its first site has, on average.", "With the same couplings, quantum spins S would have mean-field and Curie–Weiss temperatures (S + 1)/S times as large as these classical ones.", "The values leave out spin–orbit coupling.", "The remaining notes are on the crystal's structure and ground state.", "The magnetic orders were compared without spin–orbit coupling, which is strong on Ir, and can change which is lowest.", "r²SCAN can choose the wrong magnetic order, or give one to a crystal that really has none."], "caution": "Some of these results are doubtful; see the notes after them.", "values": {"neel_temperature_K": null, "mean_field_temperature_K": null, "curie_weiss_temperature_K": -313, "model_keeps_the_order": false, "magnon_bandwidth_meV": null, "mean_spins_with_what_they_induce_μB": {"Ir": 2.85}, "chief_couplings": [{"pair": "Ir–Ir", "distance_Å": 5.92, "neighbours": 4, "spins": "parallel", "J_meV": -9.3}, {"pair": "Ir–Ir", "distance_Å": 5.92, "neighbours": 8, "spins": "opposed", "J_meV": -6.0}, {"pair": "Ir–Ir", "distance_Å": 8.37, "neighbours": 6, "spins": "parallel", "J_meV": 0.7}, {"pair": "Ir–Ir", "distance_Å": 10.25, "neighbours": 16, "spins": "opposed", "J_meV": -0.04}, {"pair": "Ir–Ir", "distance_Å": 10.25, "neighbours": 8, "spins": "parallel", "J_meV": 0.01}]}, "structure": {"cell": {"a": 8.37}, "sites": [["Ba", "8c", 0.25, 0.25, 0.25], ["Ca", "4a", 0, 0, 0], ["Ir", "4b", 0.5, 0.5, 0.5], ["O", "24e", 0.2698, 0, 0]], "relaxed_in": "r²SCAN", "starting_structure": "a measured one from the Crystallography Open Database"}, "ground_state": {"method": "r²SCAN", "program": "dft", "energy_above_hull_meV_per_atom": 0, "magnetic_order": "antiferromagnetic"}, "notes_on_the_results": {"notes": ["In this calculation it is an insulator. The moment on O (0.20 μB) counts as induced, and not as a spin. Induced moments are by Hirshfeld's partitioning.", "All of one atom's couplings add up to: Ir +15.2 meV. In such a sum each counts as positive where it favours this order. The model fades them out between 7 and 14 Å, and each sum is of the faded ones, though the chief couplings are given whole. Pairs that the crystal's symmetry relates have different couplings in this order, which no Heisenberg model on a rigid lattice would give. The couplings are therefore averaged, and then add up to: Ir +32.7 meV. In the model, parallel spins lie 57 meV per spin above this order, with the structure held.", "In the model this order is stable against every small turn, so no spiral, canting or other order lies lower. That is for the averaged couplings. With those that were calculated, a small turn lowers this order's energy markedly, so a canted state or another order may lie lower.", "In a classical Monte Carlo (UppASD) it orders at 57 K, against 126 K in mean field. Couplings that oppose this order cancel 46% of those that favour it. The Monte Carlo's figure is sensitive to errors in that share.", "Magnons, by UppASD's linear spin-wave theory without anisotropy: their band is 42 meV wide, and long waves travel at 27 km/s in the fastest direction. The long waves' speed in the slowest direction couldn't be settled.", "Since the couplings that were calculated leave this order far from stable, neither its ordering temperatures nor its magnons count as values.", "The response is on a k-mesh of 108 points, with a smearing of 0.05 eV.", "The remaining notes are on the crystal's structure and ground state.", "Without a U, the gap in r²SCAN of a compound with moments on an open d shell can be several times too narrow."]}, "run_times": {"this_property": ["r²SCAN single point (20 atoms, 64 k-points, spin-polarised, light settings): 17 s on 4 vCPUs (Intel Xeon).", "r²SCAN single point with exchange couplings (20 atoms, 108 k-points, spin-polarised): 2.7 min on 16 vCPUs (Intel Xeon).", "UppASD, classical Heisenberg Monte Carlo temperature scan with the model's ground state and spin waves (2 spins and 78 couplings per cell, supercells of some thousands of spins): 2.0 min on 2 vCPUs (AMD EPYC).", "Together these used 49 vCPU-minutes."]}}